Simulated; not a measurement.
{"formula": "ZrNi4Ru", "space_group": "F-43m", "property": "magnetic ordering temperature, exchange couplings and magnons", "method": {"name": "r²SCAN linear response, with a classical Monte Carlo", "program": "The DFT code and UppASD 6.0.2"}, "notes": ["The spins are turned slightly, with all the electrons free to relax, and the energy is mapped on E = −Σ J e·e over pairs of unit vectors, so a positive J favours parallel spins.", "The Curie–Weiss temperature is much rougher than an ordering temperature, and can have the wrong sign where couplings compete.", "A coupling's neighbours are the number of such pairs that an atom of its first site has, on average.", "The remaining notes are on the crystal's structure and ground state.", "r²SCAN can give a metal moments that are too large, or that the real one lacks, and can choose the wrong order."], "caution": "Some of these results are doubtful; see the notes after them.", "values": {"curie_temperature_K": 373, "mean_field_temperature_K": 508, "curie_weiss_temperature_K": 445, "model_keeps_the_order": true, "magnon_bandwidth_meV": 729, "spin_wave_stiffness_meV_Å2": 423, "exchange_stiffness_pJ_per_m": 6.0, "mean_spins_with_what_they_induce_μB": {"Ni": 0.44, "Ru": 0.94}, "chief_couplings": [{"pair": "Ni–Ni", "distance_Å": 2.35, "neighbours": 3, "J_meV": 12.7}, {"pair": "Ni–Ni", "distance_Å": 2.4, "neighbours": 3, "J_meV": 5.6}, {"pair": "Ni–Ni", "distance_Å": 4.12, "neighbours": 12, "J_meV": -0.41}, {"pair": "Ni–Ni", "distance_Å": 4.75, "neighbours": 6, "J_meV": -2.0}, {"pair": "Ni–Ni", "distance_Å": 4.75, "neighbours": 6, "J_meV": 0.6}, {"pair": "Ni–Ru", "distance_Å": 2.78, "neighbours": 3, "J_meV": 16.7}, {"pair": "Ni–Ru", "distance_Å": 4.35, "neighbours": 1, "J_meV": 4.3}, {"pair": "Ni–Ru", "distance_Å": 4.38, "neighbours": 3, "J_meV": 1.5}, {"pair": "Ru–Ru", "distance_Å": 6.72, "neighbours": 6, "J_meV": -4.9}]}, "structure": {"cell": {"a": 6.721}, "sites": [["Zr", "4a", 0, 0, 0], ["Ni", "16e", 0.6238, 0.6238, 0.6238], ["Ru", "4c", 0.25, 0.25, 0.25]], "relaxed_in": "r²SCAN", "starting_structure": "a calculated one from the Alexandria database"}, "ground_state": {"method": "r²SCAN", "program": "dft", "energy_above_hull_meV_per_atom": 57, "magnetic_order": "ferromagnetic"}, "notes_on_the_results": {"notes": ["In this calculation it is a metal. The moment on Zr (0.26 μB) counts as induced, and not as a spin. Induced moments are by Hirshfeld's partitioning.", "All of one atom's couplings add up to: Ni +117, Ru +177 meV. The model fades them out between 12 and 24 Å, and each sum is of the faded ones, though the chief couplings are given whole. Couplings that aren't listed change these sums markedly.", "In the model this order is stable against every small turn, so no spiral, canting or other order lies lower.", "Moments this small change their size as they turn, which the model leaves out, so the temperatures may be wrong by a factor of two or more. Couplings that oppose this order cancel 30% of those that favour it. The Monte Carlo's figure is sensitive to errors in that share.", "The magnons are from linear spin-wave theory without anisotropy. The higher magnons would be broadened by the electrons' spin flips. The model holds these small moments at a fixed size, so its magnons may be far off.", "The response is on a k-mesh of 1,331 points, with a smearing of 0.1 eV.", "A metal's distant couplings converge slowly. In our test on 142 metals of up to 16 atoms, by the force theorem, a k-mesh 1.5 times as fine, with the couplings faded out by 36 Å, changed the mean-field temperature by a median 1%. It changed those stiffnesses and magnon speeds that we would give as values by a median 3%, and one in ten by over 14%, and it reversed the order's stability against small turns in 9 of the metals.", "The remaining notes are on the crystal's structure and ground state.", "The ground state leaves out spin–orbit coupling, which is strong on Ru, and can change or remove the moments, and with them the order and any gap."]}, "run_times": {"this_property": ["r²SCAN single point (6 atoms, 6×6×6 k-mesh, spin-polarised, light settings): 10 s on 4 vCPUs (Intel Xeon).", "r²SCAN single point with exchange couplings (6 atoms, 11×11×11 k-mesh, spin-polarised): 13 min on 8 vCPUs (Intel Xeon).", "UppASD, classical Heisenberg Monte Carlo temperature scan with the model's ground state and spin waves (5 spins and 9,527 couplings per cell, supercells of some thousands of spins): 11 min on 4 vCPUs (AMD EPYC).", "Together these used 2.5 vCPU-hours."]}}